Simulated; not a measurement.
{"formula": "Y8RhGe3Te4", "space_group": "R-3m", "property": "Bader charges", "method": {"name": "r²SCAN+rVV10, with Bader's analysis of the density", "program": "our DFT code", "known_error": "In our tests on over 100 crystals, our DFT code's and VASP's mean charges of an element differed by 0.01 e in the median, and by about 0.3 e at most, in perchlorates, where our DFT code's match a calculation with all the electrons."}, "notes": ["A Bader charge is not an oxidation state: in a salt it's usually smaller, and in an alloy it also counts how the atoms share the space.", "Our own script averages the atoms' charges, and gives any maximum of the density on a bond between two like atoms of a non-metal or metalloid to those atoms.", "Electrons between the atoms, as in an electride, count as an atom's unless the density has a maximum there.", "The values leave out spin–orbit coupling."], "values": {"mean_charges_e": {"Y": 1.73, "Rh": -2.0, "Ge": -2.09, "Te": -1.39}, "mean_basin_volumes_Å3": {"Y": 16.5, "Rh": 33.9, "Ge": 35.2, "Te": 40.4}}, "structure": {"cell": {"a": 8.399, "c": 21.259}, "sites": [["Y", "6c", 0, 0, 0.2596], ["Y", "18h", 0.165, 0.835, 0.0717], ["Rh", "3a", 0, 0, 0], ["Ge", "9e", 0.5, 0, 0], ["Te", "3b", 0, 0, 0.5], ["Te", "9d", 0.5, 0, 0.5]], "relaxed_in": "r²SCAN+rVV10", "starting_structure": "a calculated one from the Alexandria database"}, "ground_state": {"method": "r²SCAN+rVV10", "program": "our DFT code", "energy_above_hull_meV_per_atom": 61, "magnetic_order": "none"}, "run_times": {"this_property": ["Our DFT code, r²SCAN+rVV10 single point with Bader charges (16 atoms, 8×8×8 k-mesh): 50 s on 16 vCPUs (Intel Xeon)."]}}